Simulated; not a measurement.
{"formula": "CuMnO2", "space_group": "C2/m", "property": "the elastic constants, and the bulk, shear and Young's moduli", "method": {"name": "small strains, starting from the crystal as relaxed in r²SCAN+U (U = 1.7 eV on Mn)", "program": "our DFT code", "run_in": "r²SCAN+U", "as_run": ["Our DFT code strained the relaxed crystal, in r²SCAN+U."], "by_quantity": ["bulk modulus: r²SCAN+U, Hill's mean"], "in_general": "The cell is strained slightly along each independent direction, its atoms are relaxed, and the elastic constants are read from the stresses, in the ground state's own method and magnetic order. The moduli are Hill's means for a dense polycrystal at 0 K. They say how a perfect crystal gives at first, and nothing of when it yields or breaks. Our DFT code, VASP or ABINIT gives the forces and stresses, and our own scripts fit the constants to them. Outside our DFT code they also relax the atoms, and they correct VASP's stress for its cutoff."}, "notes": ["Our DFT code strained the relaxed crystal, in r²SCAN+U."], "caution": "Some of these results are doubtful; see the notes after them.", "structure": {"cell": {"a": 5.617, "b": 2.895, "c": 5.87, "beta": 103.99}, "sites": [["Cu", "2a", 0, 0, 0], ["Mn", "2d", 0, 0.5, 0.5], ["O", "4i", 0.0937, 0, 0.3197]], "relaxed_in": "r²SCAN+U (U = 1.7 eV on Mn)", "starting_structure": "a calculated one from the Materials Project"}, "values": {"bulk_modulus_in_GPa": 129, "shear_modulus_in_GPa": 46, "Young's_modulus_in_GPa": 122}, "notes_on_the_results": {"notes": ["Elastic constants in GPa (atoms relaxed under strains of about 1%, x along a and y in the plane of a and b, averaged over magnetic domains): C₁₁ = 134, C₁₂ = 57.5, C₁₃ = 91.1, C₂₂ = 259, C₂₃ = 109, C₃₃ = 400, C₄₄ = 29.7, C₅₅ = 19.1, C₆₆ = 44.7, C₁₅ = 1.0, C₂₅ = 0.1, C₃₅ = 3.3, C₄₆ = −2.4.", "A polycrystal, by Hill's mean: bulk modulus 129 GPa, shear modulus 45.5 GPa, Young's modulus 122 GPa, Poisson's ratio 0.34. The crystal is so anisotropic that the mean is only a rough guide, since Reuss's and Voigt's bounds put the shear modulus between 36.6 and 54.4 GPa."]}, "run_times": {"this_calculation": ["Our DFT code, r²SCAN+U relaxation in a fixed cell for the elastic constants, 13 runs (8 atoms, 637 k-points, spin-polarised): from 24 s to 85 s (both of those: 3 steps) on 16 vCPUs, summing to 8.6 min."]}}